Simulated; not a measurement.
{"formula": "GdNbO4", "space_group": "C2/c", "property": "magnetocrystalline anisotropy and orbital moments", "method": {"name": "r²SCAN with spin–orbit coupling, in the projected form, by second variation, and then self-consistently", "program": "dft", "known_error": "On insulators of Gd and Eu in our tests, the results that passed our checks missed the measured anisotropy by up to 0.4 meV for each such atom. r²SCAN has no unique form for spins that can tilt. On 60 random magnets with small cells, in the DFT code but with older PAW data and coarser k-meshes, the spin–orbit part in its multicollinear form, which we trust less, differed from the projected form's by a median of 21%, and had the other sign for 6."}, "notes": ["A half-filled f shell has next to no orbital moment, so its own anisotropy is small. In our tests on gadolinium and on compounds of it and of europium, the results that passed our checks missed the measured anisotropy by up to 0.4 meV for each such atom in insulators, in r²SCAN, and by up to 1.8 in metals, in PBEsol.", "The anisotropy is for 0 K, and includes the dipolar energy. We haven't tested the orbital moments against measurements.", "The remaining notes are on the crystal's structure and ground state.", "In a wide-gap oxide of Ti, V, Nb, Ta, Mo or W, the gap in r²SCAN is typically 0 to 15% below the measured edge of absorption, by our tests.", "r²SCAN can choose the wrong magnetic order, or give one to a crystal that really has none."], "values": {"anisotropy_constant_MJ_per_m3": 0.017, "anisotropy_energy_meV_per_magnetic_atom": 0.0079, "easy_axis": "b", "hard_axis": "[1 0 −0.05]", "direction_is_clear_of_the_known_error": false, "orbital_moments_μB": {"spins along b": {"Gd": 0.015}, "spins along [0.49 0 1]": {"Gd": 0.014}}}, "structure": {"cell": {"a": 7.151, "b": 11.12, "c": 5.127, "beta": 131.62}, "sites": [["Gd", "4e", 0, 0.1286, 0.25], ["Nb", "4e", 0, 0.6072, 0.25], ["O", "8f", 0.1571, 0.2909, 0.6611], ["O", "8f", 0.2444, 0.4674, 0.1968]], "relaxed_in": "r²SCAN", "starting_structure": "a calculated one from the Materials Project"}, "ground_state": {"method": "r²SCAN", "program": "dft", "energy_above_hull_meV_per_atom": 0, "magnetic_order": "antiferromagnetic"}, "notes_on_the_results": {"notes": ["In the calculated order, spins are opposed in all of the Gd–Gd pairs at 3.80 Å and in all at 3.84 Å. The real crystal's pattern can be another.", "Spin–orbit coupling is added to the collinear state by second variation, and then self-consistently. In r²SCAN the spin moments within atomic spheres are Gd ±6.88 μB. Without spin–orbit coupling, and on a rough k-mesh, the gap is about 4.2 eV. With the coupling, the narrowest in the self-consistent runs is 4.14 eV.", "The easiest direction comes out as b. Spins along [0.49 0 1] cost 0.0079 meV per magnetic atom more, and along [1 0 −0.05], the hardest, 0.0262. The barrier between the first two is K = 0.0166 MJ/m³. K is less than semilocal functionals can miss by for half-filled f shells, so which direction is easier isn't settled.", "In meV per magnetic atom, the energy along [0.49 0 1] less that along b is made of +0.093 from spin–orbit coupling in second variation, −0.001 from making it self-consistent and −0.084 from the dipolar fields between the atoms (without a sample's shape). Half the change in each element's spin–orbit energy is Gd +0.089, Nb +0.005, O −0.001. That splits what two elements cause together equally between them, and would add up to the first part if second order were exact.", "Orbital moments are means over a site's atoms, projected on orthogonalised (Löwdin) atomic orbitals, in second variation, and positive where parallel to the atom's spin.", "The dipolar part is summed over the spin density of the run without spin–orbit coupling. It leaves out each atom's field on itself, taking an atom to be all the points that lie nearest to it.", "In its projected form, r²SCAN sees the spin density only along the direction that is being tested, so a tilt of the spins away from that direction has no exchange field.", "The finest k-mesh has 480 points, with a smearing of 0.05 eV. The directions are compared by their free energies at that smearing. The PAW data and the cutoff, of 594 eV, are the defaults of the DFT code."]}, "run_times": {"this_property": ["r²SCAN single point (12 atoms, 60 k-points, spin-polarised): 40 s on 8 vCPUs (Intel Xeon).", "NumPy and SciPy, dipolar sum over the spin density: 11 s on 8 vCPUs (Intel Xeon).", "r²SCAN single point with force-theorem magnetic anisotropy, continued from the converged state, 2 runs (12 atoms, 60 k-points, spin-polarised): 54 s and 3.2 min (480-point k-mesh for the non-self-consistent bands) on 8 vCPUs (Intel Xeon).", "r²SCAN+SOC single point, 4 runs (12 atoms, 480 k-points, non-collinear): 5.4 to 5.9 min each on 8 vCPUs (Intel Xeon), summing to 22 min.", "Together these used 3.6 vCPU-hours."]}}